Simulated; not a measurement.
{"formula": "SrRh6Sn3Sb", "space_group": "P-6m2", "property": "optical response and colour of a metal", "method": {"name": "r²SCAN", "program": "dft", "known_error": "In our tests on 21 metals, its reflectance near 633 nm missed the measured one by 4 percentage points in the median, but by 19 to 28 in copper, TiN and AuAl₂, and in an earlier test by 38 in VN."}, "notes": ["The spectrum is that of independent particles, without local fields or spin–orbit coupling. The free electrons' damping isn't calculated, but taken as 0.1 eV. The transitions between bands are smeared by 0.1 eV, and their lifetimes, which would smooth peaks and dips, are left out.", "A reflectance is a flat surface's at normal incidence, and the colour is that of its mirror reflection in daylight. They and ε are means over polarisations. The film is free-standing and has that mean ε, and the sunlight is AM1.5G. The sphere is far smaller than the wavelength, and a value for a range is a mean over photon energy.", "The lowest plasmon is taken as the first energy at which ε₁ rises through zero with an ε₂ under 2, or under 5 if that zero is sharp. The strongest peak of energy loss can lie far higher. Over 8 eV ε₁ often grazes zero, so the plasmon can be many eV wide, and another zero could have counted. Its energy hasn't been tested against measurement."], "values": {"unscreened_plasma_energy_of_free_electrons_eV": 3.27, "least_unscreened_plasma_energy_over_polarisations_eV": 2.99, "polarisation_of_plasmon_and_onset": "across c", "lowest_plasmon_eV": 14.93, "interband_onset_eV": null, "reflectance_percent": {"450 nm": 47, "550 nm": 50, "633 nm": 55, "650 nm": 56}, "permittivity_at_633_nm": {"ε1": -1.4, "ε2": 19}, "interband_ε2": {"0.5 eV": 49, "0.75 eV": 40, "1 eV": 28, "1.25 eV": 30, "1.5 eV": 26, "2 eV": 18, "3 eV": 12, "5 eV": 6.3}, "plasmonic_quality_−ε1/ε2_at_633_nm": 0.07, "colour_CIELAB": {"L*": 77, "a*": 2, "b*": 4, "C*": 5}, "sunlight_absorbed_by_an_opaque_piece_percent": 45, "daylight_through_a_10_nm_film_percent": 27, "width_of_hyperbolic_range_eV": 0.0, "absorption_of_a_small_sphere_in_water_um2_per_um3": {"400 to 700 nm": 18, "700 to 1350 nm": 4.9}, "mean_interband_ε2_from_800_to_2500_nm": 34}, "structure": {"cell": {"a": 7.587, "c": 4.074}, "sites": [["Sr", "1a", 0, 0, 0], ["Rh", "3j", 0.532, 0.468, 0], ["Rh", "3k", 0.2051, 0.7949, 0.5], ["Sn", "3k", 0.8037, 0.1963, 0.5], ["Sb", "1c", "1/3", "2/3", 0]], "relaxed_in": "r²SCAN", "starting_structure": "a calculated one, made by putting other elements into a structure from the Materials Project or the Crystallography Open Database and relaxing it with the learned potential PET-OMat"}, "ground_state": {"method": "r²SCAN", "program": "dft", "energy_above_hull_meV_per_atom": 0, "magnetic_order": "none"}, "notes_on_the_results": {"notes": ["The free electrons' plasma energy is 3.27 eV (3.4 across c and 3.0 along c). The plasmon is given for light polarised across c, where the crystal conducts best. That polarisation's ε₁ first rises through zero at 0.38 eV, but with an ε₂ of 52 that is too damped to count as a plasmon. The lowest zero that is sharp, or has little loss, is the plasmon at 14.93 eV.", "Up to 8 eV, the mean ε₂ of the transitions between bands has a local peak of 50 at 0.6 eV. For light polarised across c, the ε₂ of the transitions between bands is already over 1 at 0.3 eV, the lowest energy that is looked at, so no onset is given. A clear window, in which it stays under 1 just above the plasmon, is looked for only where the plasmon lies under 5 eV.", "At 633 nm, by axis, ε is −2.9 + 18i across c and 1.7 + 22i along c.", "The absorption of a small sphere of it in water has no strong, clear peak between 0.5 and 5 eV, but rises to 65 μm² per μm³ by 5 eV. The sphere's plasmon needs ε₁ near −3.5 and a small ε₂.", "From 3.14 eV to 6.16 eV, ε₁ is negative for one polarisation and positive for another, and that is the widest of several such stretches. But to count as hyperbolic it has to be larger in size than ε₂ in both, and no such range is 0.05 eV wide. Within that stretch it comes nearest at 5.10 eV, where ε is 1.0 + 6.4i across c and −0.99 + 6.1i along c."]}, "run_times": {"this_property": ["r²SCAN single point with independent-particle optics (11 atoms, 396 k-points, 181 bands, k·p interpolation between the k-points): 2.7 min on 4 vCPUs (AMD EPYC)."]}}